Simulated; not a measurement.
{"formula": "BiRuO4", "space_group": "C2/c", "property": "band gap", "method": {"name": "HSE06, without phonons or spin–orbit coupling", "program": "dft", "known_error": "In our one test on a magnet of a 4d or 5d metal HSE06's gap was about 2 eV wider than the measured one, and in 44 magnetic insulators of 3d metals it missed by 0.7 eV on average."}, "notes": ["Spin–orbit coupling, which is left out, may change this gap.", "Coordinates of k are in the reciprocal axes of the conventional cell.", "The remaining notes are on the crystal's structure and ground state.", "The magnetic orders were compared without spin–orbit coupling, which is strong on Ru, and can change which is lowest.", "r²SCAN can choose the wrong magnetic order, or give one to a crystal that really has none."], "caution": "Some of these results are doubtful; see the notes after them.", "structure": {"cell": {"a": 11.837, "b": 4.838, "c": 5.386, "beta": 105.18}, "sites": [["Bi", "4e", 0, 0.2546, 0.25], ["Ru", "4c", 0.25, 0.25, 0], ["O", "8f", 0.0964, 0.4055, 0.9605], ["O", "8f", 0.1914, 0.0446, 0.6802]], "relaxed_in": "r²SCAN", "starting_structure": "a calculated one from the Open Quantum Materials Database"}, "values": {"band_gap_eV": 1.2, "gap_type": "indirect", "valence_top_at": "zone-boundary point k = (0.5, 0.5, 0)", "conduction_bottom_at": "zone-boundary point k = (1, 0, 0)", "least_direct_gap_eV": 1.56, "least_direct_gap_at": "zone-boundary point k = (0.5, 0.5, 0)", "band_gap_with_spin_orbit_eV": null}, "ground_state": {"method": "r²SCAN", "program": "dft", "energy_above_hull_meV_per_atom": 0, "band_gap_eV": 0.31, "band_gap_with_spin_orbit_eV": 0.24, "magnetic_order": "antiferromagnetic"}, "notes_on_the_results": {"notes": ["HSE06 can hold up moments and open a false gap in a compound of a 4d or 5d metal that is really a metal, as many ruthenates and molybdates are.", "HSE06 with spin–orbit coupling isn't set up here for magnets. The change that the coupling makes in r²SCAN would leave a gap of 1.13 eV, but what it does to this partly filled shell there needn't hold in HSE06."]}, "run_times": {"this_property": ["HSE06 single point with band energies (12 atoms, 48 k-points, bands at 5 k-points, spin-polarised): 42 s on 16 vCPUs (AMD EPYC)."]}}